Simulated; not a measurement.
{"formula": "KLaNb6Cl18", "space_group": "R3", "property": "electric field gradients and quadrupole couplings", "method": {"name": "r²SCAN+rVV10", "program": "dft", "known_error": "In our tests on 74 crystals, 83 quadrupole couplings of various elements lay typically 10% from the measured ones, and within 25% four times in five, though small ones can be far off."}, "notes": ["The gradients are for atoms at rest. Vzz is the tensor's principal value of largest size. A coupling is the size of eQVzz/h, for the isotope's tabulated quadrupole moment Q (Stone, IAEA, INDC(NDS)-0833, 2021). A site's number counts its element's sites in the structure's order.", "The remaining notes are on the crystal's structure and ground state.", "The gap of a halide in r²SCAN+rVV10 is typically 25 to 35% too narrow, by our tests."], "values": {"sites": {"K": {"Vzz_1e21_V_per_m2": 0.43, "asymmetry": 0.0, "isotope": "39K", "quadrupole_coupling_size_MHz": 0.622, "highest_NQR_line_MHz": 0.311}, "La": {"Vzz_1e21_V_per_m2": -0.63, "asymmetry": 0.0, "isotope": "139La", "quadrupole_coupling_size_MHz": 3.12, "highest_NQR_line_MHz": 0.668}, "Nb1": {"Vzz_1e21_V_per_m2": -6.21, "asymmetry": 0.18, "isotope": "93Nb", "quadrupole_coupling_size_MHz": 48.1, "highest_NQR_line_MHz": 7.99}, "Nb2": {"Vzz_1e21_V_per_m2": -5.38, "asymmetry": 0.24, "isotope": "93Nb", "quadrupole_coupling_size_MHz": 41.6, "highest_NQR_line_MHz": 6.91}, "Cl1": {"Vzz_1e21_V_per_m2": 9.68, "asymmetry": 0.22, "Vzz_axis": "towards a neighbouring Nb", "isotope": "35Cl", "quadrupole_coupling_size_MHz": 19.1, "highest_NQR_line_MHz": 9.64}, "Cl2": {"Vzz_1e21_V_per_m2": -8.7, "asymmetry": 0.57, "Vzz_axis": "at 88° to its shortest bond (to Nb)", "isotope": "35Cl", "quadrupole_coupling_size_MHz": 17.2, "highest_NQR_line_MHz": 9.04}, "Cl3": {"Vzz_1e21_V_per_m2": -8.91, "asymmetry": 0.54, "Vzz_axis": "at 90° to its shortest bond (to Nb)", "isotope": "35Cl", "quadrupole_coupling_size_MHz": 17.6, "highest_NQR_line_MHz": 9.21}, "Cl4": {"Vzz_1e21_V_per_m2": 8.85, "asymmetry": 0.54, "Vzz_axis": "towards a neighbouring Nb", "isotope": "35Cl", "quadrupole_coupling_size_MHz": 17.5, "highest_NQR_line_MHz": 9.15}, "Cl5": {"Vzz_1e21_V_per_m2": -8.67, "asymmetry": 0.62, "Vzz_axis": "at 87° to its shortest bond (to Nb)", "isotope": "35Cl", "quadrupole_coupling_size_MHz": 17.1, "highest_NQR_line_MHz": 9.1}, "Cl6": {"Vzz_1e21_V_per_m2": -8.04, "asymmetry": 0.65, "Vzz_axis": "at 89° to its shortest bond (to Nb)", "isotope": "35Cl", "quadrupole_coupling_size_MHz": 15.9, "highest_NQR_line_MHz": 8.48}}}, "structure": {"cell": {"a": 9.301, "c": 25.739}, "sites": [["K", "3a", 0, 0, -0.0004], ["La", "3a", 0, 0, 0.2769], ["Nb", "9b", 0.0331, 0.1948, 0.8245], ["Nb", "9b", 0.1728, 0.701, 0.3992], ["Cl", "9b", 0.0398, 0.2637, 0.2166], ["Cl", "9b", 0.0403, 0.2298, 0.6691], ["Cl", "9b", 0.0648, 0.2464, 0.4454], ["Cl", "9b", 0.1109, 0.7111, 0.007], ["Cl", "9b", 0.1518, 0.7306, 0.7781], ["Cl", "9b", 0.1436, 0.7062, 0.5547]], "relaxed_in": "r²SCAN+rVV10", "starting_structure": "a guess, made by putting other elements into another crystal's structure, and relaxing or resizing it with learned potentials"}, "ground_state": {"method": "r²SCAN+rVV10", "program": "dft", "energy_above_hull_meV_per_atom": 0, "magnetic_order": "none"}, "notes_on_the_results": {"notes": ["By Löwdin's projections, Cl1's p orbital along the axis of Vzz holds 1.71 electrons, and the two across it 1.88 each on average; Cl3's p orbital along the axis of Vzz holds 1.87 electrons, and the two across it 1.71 each on average; Cl4's p orbital along the axis of Vzz holds 1.73 electrons, and the two across it 1.89 each on average. These counts move charge from anions to cations, so they compare only between sites with like neighbours, and to about 0.03 electron. In our tests an imbalance of under 0.2 electron followed the gradient poorly."]}, "run_times": {"this_property": ["r²SCAN+rVV10 single point with electric field gradients (26 atoms, 4×4×4 k-mesh): 43 s on 16 vCPUs (Intel Xeon).", "r²SCAN+rVV10 single point (26 atoms, 4×4×4 k-mesh): 47 s on 16 vCPUs (Intel Xeon).", "Together these used 24 vCPU-minutes."]}}